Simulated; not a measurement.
{"formula": "BaCaPd2Zn2", "space_group": "P-3m1", "property": "optical response and colour of a metal", "method": {"name": "r²SCAN", "program": "dft", "known_error": "In our tests on 21 metals, its reflectance near 633 nm missed the measured one by 4 percentage points in the median, but by 19 to 28 in copper, TiN and AuAl₂, and in an earlier test by 38 in VN."}, "notes": ["The spectrum is that of independent particles, without local fields or spin–orbit coupling. The free electrons' damping isn't calculated, but taken as 0.1 eV. The transitions between bands are smeared by 0.1 eV, and their lifetimes, which would smooth peaks and dips, are left out.", "A reflectance is a flat surface's at normal incidence, and the colour is that of its mirror reflection in daylight. They and ε are means over polarisations. The film is free-standing and has that mean ε, and the sunlight is AM1.5G. The sphere is far smaller than the wavelength, and a value for a range is a mean over photon energy.", "The lowest plasmon is taken as the first energy at which ε₁ rises through zero with an ε₂ under 2, or under 5 if that zero is sharp. The strongest peak of energy loss can lie far higher."], "structure": {"cell": {"a": 4.433, "c": 8.306}, "sites": [["Ba", "1a", 0, 0, 0], ["Ca", "1b", 0, 0, 0.5], ["Pd", "2d", "1/3", "2/3", 0.2892], ["Zn", "2d", "1/3", "2/3", 0.7076]], "relaxed_in": "r²SCAN", "starting_structure": "a calculated one from the Alexandria database"}, "values": {"unscreened_plasma_energy_of_free_electrons_eV": 4.19, "least_unscreened_plasma_energy_over_polarisations_eV": 1.94, "polarisation_of_plasmon_and_onset": "across c", "lowest_plasmon_eV": 6.65, "interband_onset_eV": null, "reflectance_percent": {"450 nm": 52, "550 nm": 63, "633 nm": 60, "650 nm": 59}, "permittivity_at_633_nm": {"ε1": -7.7, "ε2": 15}, "interband_ε2": {"0.5 eV": 57, "0.75 eV": 33, "1 eV": 19, "1.25 eV": 18, "1.5 eV": 23, "2 eV": 14, "3 eV": 7.4, "5 eV": 3.3}, "plasmonic_quality_−ε1/ε2_at_633_nm": 0.51, "colour_CIELAB": {"L*": 83, "a*": -5, "b*": 8, "C*": 10}, "sunlight_absorbed_by_an_opaque_piece_percent": 39, "daylight_through_a_10_nm_film_percent": 36, "width_of_hyperbolic_range_eV": 0.0, "absorption_of_a_small_sphere_in_water_um2_per_um3": {"400 to 700 nm": 27, "700 to 1350 nm": 6.5}, "mean_interband_ε2_from_800_to_2500_nm": 27}, "ground_state": {"method": "r²SCAN", "program": "dft", "energy_above_hull_meV_per_atom": 21, "magnetic_order": "none"}, "notes_on_the_results": {"notes": ["The free electrons' plasma energy is 4.19 eV (4.9 across c and 1.9 along c). The plasmon is given for light polarised across c, where the crystal conducts best. That polarisation's ε₁ first rises through zero at 1.32 eV, but with an ε₂ of 23 that is too damped to count as a plasmon. The lowest zero that is sharp, or has little loss, is the plasmon at 6.65 eV. By axis, the lowest plasmons are: 6.65 eV (a zero at 1.32 eV is too damped) across c and 6.50 eV (a zero at 0.22 eV is too damped) along c.", "Up to 8 eV, the mean ε₂ of the transitions between bands has a local peak of 24 at 1.5 eV. For light polarised across c, the ε₂ of the transitions between bands is already over 1 at 0.3 eV, the lowest energy that is looked at, so no onset is given. A clear window, in which it stays under 1 just above the plasmon, is looked for only where the plasmon lies under 5 eV.", "At 633 nm, by axis, ε is −13 + 17i across c and 2.8 + 11i along c. Depending on the polarisation, it reflects 69% across c and 41% along c, a contrast of 28 points.", "The absorption of a small sphere of it in water has no strong, clear peak between 0.5 and 5 eV, but rises to 102 μm² per μm³ by 5 eV. The sphere's plasmon needs ε₁ near −3.5 and a small ε₂.", "From 1.38 eV to 2.52 eV, ε₁ is negative for one polarisation and positive for another, and that is the widest of several such stretches. But to count as hyperbolic it has to be larger in size than ε₂ in both, and no such range is 0.05 eV wide. Within that stretch it comes nearest at 2.20 eV, where ε is −12 + 9.5i across c and 5.9 + 12i along c."]}, "run_times": {"this_property": ["r²SCAN single point with independent-particle optics (6 atoms, 576 k-points, 102 bands, k·p interpolation between the k-points): 64 s on 4 vCPUs (AMD EPYC)."]}}